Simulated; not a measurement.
{"formula": "CdGa2Se4", "space_group": "I-4", "property": "Seebeck coefficient against doping and temperature", "of": {"carriers": "holes"}, "method": {"name": "Boltzmann equation at a constant relaxation time, on r²SCAN's bands with spin–orbit coupling and without rVV10", "program": "The DFT code and BoltzTraP2 26.3.1", "known_error": "In our only tests with gaps over 1 eV in r²SCAN, on three oxides and TiCoSb, whose gaps reach 2.2 eV, it fell short of all 14 measured coefficients, typically by a third."}, "notes": ["BoltzTraP2 interpolated the bands from 206 k-points that symmetry leaves distinct, and misses further points near the edges by about 1 meV.", "Each mass is that of one parabolic band with as many holes and the same conductivity or Seebeck coefficient.", "The values without an axis are for grains of all orientations side by side.", "While one sign of carrier conducts, the coefficient depends on how the relaxation time changes with energy, and not on its length. The second set of values has scattering in proportion to the density of states, which in doped crystals missed measurements by more, nearly always falling short, and sometimes had the wrong sign.", "Doping only moves the Fermi level in the static crystal's bands, which is crude at 10²¹ per cm³. Phonon drag and polarons are left out, and whether the crystal can be so doped or so heated isn't calculated.", "The remaining notes are on the crystal's structure and ground state.", "The gap in r²SCAN+rVV10 is typically 20 to 30% too narrow, by our tests."], "caution": "Some of these results are doubtful; see the notes after them.", "structure": {"cell": {"a": 5.764, "c": 10.745}, "sites": [["Cd", "2a", 0, 0, 0], ["Ga", "2b", 0, 0, 0.5], ["Ga", "2c", 0, 0.5, 0.25], ["Se", "8g", 0.2399, 0.2251, 0.3611]], "relaxed_in": "r²SCAN+rVV10", "starting_structure": "a measured one from the Crystallography Open Database"}, "values": {"net_doping_per_cm3": [1e+18, 1e+19, 1e+20, 1e+21], "seebeck_coefficient_microvolt_per_K": {"300 K": [508, 321, 175, 70], "600 K": [663, 466, 280, 124], "900 K": [733, 535, 341, 163]}, "seebeck_coefficient_with_scattering_by_density_of_states_microvolt_per_K": {"300 K": [359, 175, 70, 26], "600 K": [521, 326, 157, 52], "900 K": [612, 415, 228, 83]}, "seebeck_coefficient_by_axis_microvolt_per_K": {"a": {"300 K": [499, 313, 172, 66], "600 K": [656, 460, 273, 116], "900 K": [724, 526, 332, 154]}, "c": {"300 K": [529, 339, 181, 76], "600 K": [677, 480, 291, 137], "900 K": [750, 552, 357, 179]}}, "conductivity_over_relaxation_time_1e18_per_ohm_m_s": {"300 K": [0.03, 0.29, 2.6, 22], "600 K": [0.024, 0.24, 2.3, 20], "900 K": [0.02, 0.2, 2.0, 18]}, "conductivity_over_relaxation_time_by_axis_1e18_per_ohm_m_s": {"a": {"300 K": [0.032, 0.3, 2.6, 22], "600 K": [0.024, 0.24, 2.3, 19], "900 K": [0.02, 0.2, 1.9, 16]}, "c": {"300 K": [0.026, 0.26, 2.5, 23], "600 K": [0.024, 0.24, 2.4, 22], "900 K": [0.022, 0.22, 2.2, 20]}}, "fermi_level_below_the_valence_band_top_eV": {"300 K": [-0.07, -0.01, 0.07, 0.21], "600 K": [-0.23, -0.12, 0.01, 0.19], "900 K": [-0.43, -0.25, -0.07, 0.15]}, "conductivity_mass_in_electron_masses": {"300 K": [0.93, 0.97, 1.1, 1.3], "600 K": [1.2, 1.2, 1.2, 1.4], "900 K": [1.4, 1.4, 1.4, 1.6]}, "seebeck_mass_in_electron_masses": {"300 K": [1.1, 1.2, 1.7, 2.4], "600 K": [1.9, 1.9, 2.0, 2.3], "900 K": [2.1, 2.1, 2.2, 2.3]}, "highest_power_factor_over_relaxation_time_1e10_W_per_m_K2_s": {"300 K": 11, "600 K": 31, "900 K": 47}, "doping_at_that_power_factor_per_cm3": {"300 K": 7e+20, "600 K": 8e+20, "900 K": 1e+21}, "seebeck_coefficient_at_that_power_factor_microvolt_per_K": {"300 K": 86, "600 K": 135, "900 K": 163}, "with_a_coefficient_of_at_least_100_microvolt_per_K": {"highest_power_factor_over_relaxation_time_1e10_W_per_m_K2_s": {"300 K": 11}, "doping_at_that_power_factor_per_cm3": {"300 K": 5e+20}, "seebeck_coefficient_at_that_power_factor_microvolt_per_K": {"300 K": 100}}, "gap_of_these_bands_eV": 1.87}, "ground_state": {"method": "r²SCAN+rVV10", "program": "dft", "energy_above_hull_meV_per_atom": 0, "magnetic_order": "none"}, "notes_on_the_results": {"notes": ["The bands have a gap of 1.87 eV, against a gap of 2.00 eV without spin–orbit coupling.", "Within 0.3 eV of their top, the valence bands have maxima at Γ (one valley) and at Γ (one valley, 0.08 eV lower).", "The highest power factor is sought among the dopings of 10¹⁷ to 10²¹ per cm³ that give the coefficient the carriers' own sign, and leave the Fermi level within 0.5 eV of the gap. At 900 K it is still rising at one of those limits. At 300 K its coefficient is under 100 μV/K in size, so the carriers' own conduction of heat would leave a poor thermoelectric.", "The remaining notes are on the crystal's structure and ground state.", "Only estimates put some other structures of this formula higher, so one may still be lower. They rest partly on a stored DFT result in the DFT code's r²SCAN+D4, shifted by a fit to the scale of the DFT code's r²SCAN+rVV10, and partly on a structure that a learned potential relaxed, and DFT didn't."]}, "run_times": {"this_property": ["r²SCAN single point, 2 runs (7 atoms): 7 s (4×4×4 k-mesh) and 13 s (245 k-points) on 4 vCPUs (AMD EPYC).", "r²SCAN single point with band energies, 2 runs (7 atoms, 4×4×4 k-mesh): 8 s (bands at 3 k-points) and 12 s (bands at 62 k-points) on 4 vCPUs (AMD EPYC).", "r²SCAN+SOC single point with band energies, 3 runs (7 atoms, 4×4×4 k-mesh): from 13 s (bands at 39 k-points) to 28 s (bands at 98 k-points) on 16 vCPUs (AMD EPYC), summing to 60 s.", "r²SCAN+SOC single point with band energies (7 atoms, 4×4×4 k-mesh, bands at 3 k-points): 17 s on 4 vCPUs (AMD EPYC).", "BoltzTraP2, band interpolation and Boltzmann transport (7 atoms, 12 bands, 206 irreducible k-points): 12 s on 4 vCPUs (AMD EPYC).", "BoltzTraP2, band interpolation and search for valleys (7 atoms, 12 bands, 206 irreducible k-points): 8 s on 4 vCPUs (AMD EPYC).", "Together these used 21 vCPU-minutes."]}}